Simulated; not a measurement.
{"formula": "TlMnVS3", "space_group": "Cmcm", "property": "refractive index and optical absorption", "method": {"name": "r²SCAN by independent particles, moved to HSE06's gap, without excitons, local fields, phonons or spin–orbit coupling", "program": "dft", "known_error": "We have no test on magnets, and in our tests on 54 other crystals with direct gaps over 1.2 eV, it missed the refractive index measured below the gap by 3% on average."}, "notes": ["HSE06 can open a false gap in a magnetic chalcogenide, pnictide or intermetallic compound of V, Cr, Fe, Co or Ni that is really a metal, or make a real gap far too wide: in one of our tests three times the measured one.", "The onsets share the error of HSE06's gap. In our tests on 44 magnetic insulators of 3d metals, HSE06 missed the measured gap, mostly an edge of absorption, by 0.7 eV on average, and was usually too wide.", "The remaining notes are on the crystal's structure and ground state.", "r²SCAN can choose the wrong magnetic order, or give one to a crystal that really has none."], "caution": "Some of these results are doubtful; see the notes after them.", "structure": {"cell": {"a": 3.677, "b": 14.389, "c": 9.567}, "sites": [["Tl", "4c", 0, 0.2547, 0.25], ["Mn", "4c", 0, 0.538, 0.25], ["V", "4a", 0, 0, 0], ["S", "4c", 0, 0.9402, 0.25], ["S", "8f", 0, 0.3849, 0.542]], "relaxed_in": "r²SCAN", "starting_structure": "a calculated one from the Alexandria database"}, "values": {"refractive_index_at_long_wavelengths": 3.1, "electronic_permittivity": 9.63, "refractive_index_at_589_nm": 2.71, "refractive_index_at_589_nm_by_polarisation": {"along a": 2.87, "along b": 2.82, "along c": 2.64}, "birefringence_at_long_wavelengths": 0.753, "birefringence_at_589_nm": 0.844, "abbe_number": null, "onset_of_direct_absorption_at_1_per_μm_eV": 1.41, "onset_above_band_gap_eV": 0.01, "onset_of_direct_absorption_at_10_per_μm_eV": 1.48, "direct_absorption_at_589_nm_per_μm": 22, "efficiency_of_an_ideal_solar_cell_0.5_μm_thick_by_direct_absorption_percent": 33.0}, "ground_state": {"method": "r²SCAN", "program": "dft", "energy_above_hull_meV_per_atom": 69, "magnetic_order": "antiferromagnetic"}, "notes_on_the_results": {"notes": ["Every transition is moved up by 1.06 eV, which makes the least direct gap 1.41 eV, as in HSE06. That is also its band gap, to within 0.02 eV.", "The transition across r²SCAN's least direct gap is weak: its Kane energy 2|p|²/m is 0.41 eV, as a mean over polarisations (0.51 along a, 0.00 along b and 0.71 along c). The first transition at that point whose mean Kane energy is 1 eV or more lies 2.44 eV higher. But absorption is strong just above that gap, so the transition across the least direct gap doesn't describe the edge.", "Some polarisation reaches 1 per μm at 1.41 eV, and at 1.62 eV all of them do, a spread of 0.21 eV. By axis, it is first reached at 1.41 eV along a, 1.51 eV along b and 1.41 eV along c.", "Up to 8 eV, the mean ε₂, smoothed by 0.1 eV, has peaks of 7.3 at 1.9 eV, 5.4 at 2.9 eV, 8.6 at 4.5 eV and 8.7 at 5.4 eV.", "Light of 589 nm lies above the direct gap, so the index there is the real part of a complex one, which we haven't tested and which can change fast with the wavelength. The mean index doesn't rise from 656 nm to 486, where it is 3.29 and 2.88, so it has no Abbe number.", "Sunlight (AM1.5G) offers 32.7 mA/cm² above the band gap of 1.40 eV, of which a film 500 nm thick on a mirror, with no reflection at its front, absorbs 32.4. With only the radiative loss of a perfect absorber with that gap, a film's efficiency would be 33.0%. That is as uncertain as the absorption near the edge.", "The shift exceeds the gap that it corrects, so the strength of the absorption near the edge is uncertain. Where that absorption is strong, the index is uncertain too, even at long wavelengths. In a magnet one shift for all transitions is crude, and those within an ion's own shell, which colour many such crystals, are missing. Its magnetic order, with its orbitals, has less symmetry than the given structure, and so adds to any difference between polarisations. Domains, or warmth, would average that part out. If p, d or f levels of Tl form a band edge, spin–orbit coupling mixes them, which can brighten a weak or forbidden transition, though not one that parity forbids, and can shrink the spread between polarisations.", "The order of its spins splits polarisations that the given structure makes alike, so the spread of the onsets is unsure, and the birefringence may owe something to that order.", "The remaining notes are on the crystal's structure and ground state.", "In its magnetic order, a distortion strains the crystal by up to 0.8% and shifts atoms by up to 0.04 Å, which is averaged out in the structure that is given.", "Without a U, the gap in r²SCAN of a compound with moments on an open d shell can be several times too narrow."]}, "run_times": {"this_property": ["HSE06 single point with band energies (24 atoms, 18 k-points, bands at 9 k-points, spin-polarised): 57 s on 32 vCPUs (AMD EPYC).", "r²SCAN single point with independent-particle optics (24 atoms, 270 k-points, 254 bands, k·p interpolation between the k-points, spin-polarised): 10 min on 16 vCPUs (Intel Xeon).", "r²SCAN single point with independent-particle optics (24 atoms, 270 k-points, 1 k-point for the optics, 70 empty bands, spin-polarised): 7.2 min on 16 vCPUs (Intel Xeon).", "Together these used 5.1 vCPU-hours."]}}